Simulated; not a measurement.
{"series": "A radical breaks one of a surface atom's bonds (the etchant: F; the surface: Si₀.₅Ge₀.₅(100)-(2×1), with one F on each dimer atom; the site: 2; the atom's end groups: F₂; the atom's bonds to the solid: 2; the atom that the radical attacks: the reacting one; the earlier steps: 1 × F₂; the kind of bond: one to the solid)", "what_changes": "the bond", "about": "These values are gathered from the members' own records, and the series may have further members that aren't given here. A pair of members is compared in the methods that have both. The methods disagree on it if two put it in opposite orders, each by more than any stated margin, and it's otherwise too close to tell if one is within that margin. Signs are counted likewise. A percentage is null where the mean size is within the margin. Agreement between methods doesn't show that they're right.", "quantities": [{"quantity": "the largest rise on the whole way from the reactants to the products, any desorption included, in eV", "methods_and_checks": ["Plane-wave PAW DFT on slabs in the DFT code, with no zero-point terms. A learned potential proposed the structures, r²SCAN+rVV10 converged them, and any other method is a single point on those. For five abstractions of H from silanes and germane by H or Br atoms in the gas, whose measured activation energies are 0.03 to 0.22 eV, r²SCAN+rVV10 and HSE06-D3(BJ) gave no barrier, and CCSD(T) on r²SCAN+rVV10's paths was 67% too low, so all missed our mark. The highest step of one atom's removal didn't predict the measured activation energies of eight whole etches of Si and SiO₂, and missed our mark. Three of those, all by halogens or their atoms, had a stage for which no path to a stable product was found, and the other five were off by 0.8 eV on average (about 80%). RPBE has no dispersion term, so can put a state that dispersion binds, as it does a large adsorbed molecule, far too high. The methods' agreement is therefore also counted without it. A value “on a cluster” is a hybrid's on the slab, corrected to the named method on a cluster that is cut from it, and so isn't independent of that hybrid's."], "members": [{"member": "to *Ge (a back bond)", "note": "No saddle was found. Its own record lists a doubt. A search for the etchant's first reaction there has a record of its own. Its path was found by leading the etchant in along one line, and a free one may react elsewhere first.", "r²SCAN+rVV10": 0.0}, {"member": "to *Si (a back bond)", "note": "No saddle was found. Its own record lists a doubt.", "r²SCAN+rVV10": 0.0}]}, {"quantity": "the reaction energy, in eV", "methods_and_checks": ["Plane-wave PAW DFT on slabs in the DFT code, with no zero-point terms. A learned potential proposed the structures, r²SCAN+rVV10 converged them, and any other method is a single point on those. For five abstractions of H from silanes and germane by H or Br atoms in the gas, whose measured activation energies are 0.03 to 0.22 eV, r²SCAN+rVV10 and HSE06-D3(BJ) gave no barrier, and CCSD(T) on r²SCAN+rVV10's paths was 67% too low, so all missed our mark. The highest step of one atom's removal didn't predict the measured activation energies of eight whole etches of Si and SiO₂, and missed our mark. Three of those, all by halogens or their atoms, had a stage for which no path to a stable product was found, and the other five were off by 0.8 eV on average (about 80%). RPBE has no dispersion term, so can put a state that dispersion binds, as it does a large adsorbed molecule, far too high. The methods' agreement is therefore also counted without it. A value “on a cluster” is a hybrid's on the slab, corrected to the named method on a cluster that is cut from it, and so isn't independent of that hybrid's."], "members": [{"member": "to *Ge (a back bond)", "note": "Its own record lists a doubt. A search for the etchant's first reaction there has a record of its own.", "r²SCAN+rVV10": -4.13, "CCSD(T) on a cluster": -3.96, "HSE06-D3(BJ)": -3.84, "rev-vdW-DF2": -4.22, "RPBE": -3.74, "ωB97M-V on a cluster": -4.02}, {"member": "to *Si (a back bond)", "note": "Its own record lists a doubt.", "r²SCAN+rVV10": -4.03, "CCSD(T) on a cluster": -3.93, "HSE06-D3(BJ)": -3.8, "rev-vdW-DF2": -4.09, "RPBE": -3.65, "ωB97M-V on a cluster": -3.92}], "agreement": {"margin": 0.03, "all methods but CCSD(T) on a cluster and RPBE and ωB97M-V on a cluster": {"on_each_member's_sign": {"agree": 2, "disagree": 0}, "on_each_pair's_order": {"agree": 1, "disagree": 0}}, "all methods": {"on_each_member's_sign": {"agree": 2, "disagree": 0}, "on_each_pair's_order": {"agree": 0, "disagree": 0, "too_close_to_tell": 1}}, "HSE06-D3(BJ) against r²SCAN+rVV10": {"on_each_member's_sign": {"agree": 2, "disagree": 0}, "on_each_pair's_order": {"agree": 1, "disagree": 0}, "mean_difference": 0.26, "mean_absolute_difference_as_percent_of_the_mean_size": 6.4, "mean_absolute_difference_in_changes_between_members_as_percent_of_their_mean_size": 60.0}, "rev-vdW-DF2 against r²SCAN+rVV10": {"on_each_member's_sign": {"agree": 2, "disagree": 0}, "on_each_pair's_order": {"agree": 1, "disagree": 0}, "mean_difference": -0.075, "mean_absolute_difference_as_percent_of_the_mean_size": 1.8, "mean_absolute_difference_in_changes_between_members_as_percent_of_their_mean_size": 30.0}, "CCSD(T) on a cluster against r²SCAN+rVV10": {"on_each_member's_sign": {"agree": 2, "disagree": 0}, "on_each_pair's_order": {"agree": 0, "disagree": 0, "too_close_to_tell": 1}, "mean_difference": 0.135, "mean_absolute_difference_as_percent_of_the_mean_size": 3.3, "mean_absolute_difference_in_changes_between_members_as_percent_of_their_mean_size": 70.0}, "RPBE against r²SCAN+rVV10": {"on_each_member's_sign": {"agree": 2, "disagree": 0}, "on_each_pair's_order": {"agree": 1, "disagree": 0}, "mean_difference": 0.385, "mean_absolute_difference_as_percent_of_the_mean_size": 9.4, "mean_absolute_difference_in_changes_between_members_as_percent_of_their_mean_size": 10.0}, "ωB97M-V on a cluster against r²SCAN+rVV10": {"on_each_member's_sign": {"agree": 2, "disagree": 0}, "on_each_pair's_order": {"agree": 1, "disagree": 0}, "mean_difference": 0.11, "mean_absolute_difference_as_percent_of_the_mean_size": 2.7, "mean_absolute_difference_in_changes_between_members_as_percent_of_their_mean_size": 0.0}}}]}